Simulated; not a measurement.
{"formula": "SrHBr3", "space_group": "Pna2_1", "property": "band gap", "method": {"name": "HSE06, without phonons or spin–orbit coupling, but for the values that name the coupling", "program": "dft"}, "values": {"band_gap_eV": 5.58, "gap_type": "direct", "valence_top_at": "Γ", "conduction_bottom_at": "Γ", "least_direct_gap_eV": 5.58, "band_gap_with_spin_orbit_eV": 5.53}, "structure": {"cell": {"a": 8.572, "b": 8.127, "c": 7.917}, "sites": [["Sr", "4a", 0.1377, 0.1295, 0], ["H", "4a", 0.0622, 0.6288, 0.0893], ["Br", "4a", 0.0004, 0.4955, 0.4665], ["Br", "4a", 0.1487, 0.8164, 0.2365], ["Br", "4a", 0.153, 0.8563, 0.7243]], "relaxed_in": "r²SCAN+rVV10", "starting_structure": "a calculated one from the Alexandria database"}, "ground_state": {"method": "r²SCAN+rVV10", "program": "dft", "energy_above_hull_meV_per_atom": 28, "band_gap_eV": 4.94, "magnetic_order": "none"}, "notes_on_the_results": {"notes": ["The gap with spin–orbit coupling is HSE06's, less the 0.05 eV that the coupling takes from the gap in r²SCAN on this structure."], "on_the_method": {"known_error": "In our tests on ten ionic halides to which it gave 4 to 6 eV, HSE06 was 1.1 to 2.6 eV narrower than the measured band gap."}}, "run_times": {"this_property": ["HSE06 single point with band energies (20 atoms, 3×3×3 k-mesh, bands at 7 k-points): 24 s on 16 vCPUs (AMD EPYC).", "r²SCAN single point (20 atoms, 3×3×3 k-mesh): 22 s on 4 vCPUs (Intel Xeon).", "r²SCAN single point (20 atoms, 96 k-points): 9 s on 16 vCPUs (Intel Xeon).", "r²SCAN single point with band energies (20 atoms, 3×3×3 k-mesh, bands at 42 k-points): 27 s on 16 vCPUs (AMD EPYC).", "r²SCAN single point with band energies (20 atoms, 3×3×3 k-mesh, bands at 4 k-points): 31 s on 4 vCPUs (Intel Xeon).", "r²SCAN+SOC single point with band energies (20 atoms, 3×3×3 k-mesh, with a search for the band edges over many further k-points): 5.6 min on 16 vCPUs (Intel Xeon).", "Together these used 1.8 vCPU-hours.", "Of these, the runs added for a study of the band edges with spin–orbit coupling (methods run: r²SCAN, r²SCAN+SOC) used 1.7 vCPU-hours.", "A calculation may also rest on runs that weren't added for it."]}}